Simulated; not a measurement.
{"formula": "YRuZn4", "space_group": "F-43m", "property": "relaxed structure and formation energy", "method": {"name": "r²SCAN", "program": "dft", "known_error": "On alloys and other crystals with few anions or none in our tests, it missed measured formation enthalpies by 0.05 eV per atom and volumes by 1.5% on average. Its competing phases and elements may have used any of our builds. Put on one zero, their energies agreed within 0.13 meV per atom in nine of ten, but about one magnetic run in fifty ended in another state."}, "notes": ["A learned potential took the relaxation's first steps, and DFT finished it. No distortion of lower symmetry was looked for, except any that an order of spins or orbitals brings, so the crystal may be unstable against one.", "The hull is built from a list of measured and predicted phases of these elements, in the same method. Most of those were relaxed by a learned potential and then loosely by DFT, which in a few left the potential's cell as it was.", "In our tests the cohesive energies of 22 transition metals missed by 0.4 eV per atom on average, and a compound carries its elements' errors in proportion.", "The states at the Fermi level are averaged over about 0.1 eV.", "The formation energy is relative to hcp Y (ferromagnetic in r²SCAN, unlike the real metal; the moments lower that metal by about 40 meV per Y atom), hcp Ru and hcp Zn.", "Our list of phases has no other structure of this formula, so none was compared.", "The calculation leaves out spin–orbit coupling, which is strong on Ru, and can change or remove the moments, and with them the order and any gap."], "caution": "Some of these results are doubtful; see the notes after them.", "values": {"formation_energy_eV_per_atom": -0.329, "energy_above_hull_meV_per_atom": 0, "cohesive_energy_eV_per_atom": 3.05, "band_gap_eV": 0.0, "states_at_fermi_level_per_eV_per_atom": 0.53, "unenhanced_sommerfeld_coefficient_mJ_per_K2_per_mol_of_atoms": 1.25, "density_g_per_cm3": 8.11, "volume_Å3_per_atom": 15.41, "magnetic_order": "ferromagnetic", "kind_of_order_is_decided_in_this_method": false, "net_moment_μB_per_formula_unit": 0.32, "dimensions_of_bonding": 3, "is_polar": false, "nearest_neighbours_Å": {"Zn–Zn": 2.5, "Ru–Zn": 2.97, "Y–Zn": 2.98}, "neighbours": {"Y": "12 Zn at 2.98 Å and 4 Ru at 3.11 Å", "Ru": "12 Zn at 2.97 Å and 4 Y at 3.11 Å", "Zn": "6 Zn (3 at 2.50 and 3 at 2.57 Å), 3 Ru at 2.97 Å and 3 Y at 2.98 Å [icosahedron]"}, "lowest_mixture_of_other_formulas": [{"formula": "Y2RuZn4", "space_group": "P4/nmm", "share_of_atoms": 0.518, "formation_energy_eV_per_atom": -0.427, "structure_is_by_analogy": true}, {"formula": "RuZn3", "space_group": "I4/mmm", "share_of_atoms": 0.37, "formation_energy_eV_per_atom": -0.175, "structure_is_from": "the Materials Project"}, {"formula": "YZn5", "space_group": "P6/mmm", "share_of_atoms": 0.111, "formation_energy_eV_per_atom": -0.345, "structure_is_from": "the Materials Project"}], "energy_above_that_mixture_meV_per_atom": -5}, "structure": {"cell": {"a": 7.178}, "sites": [["Y", "4a", 0, 0, 0], ["Ru", "4c", 0.25, 0.25, 0.25], ["Zn", "16e", 0.6233, 0.6233, 0.6233]], "relaxed_in": "r²SCAN", "before_relaxation": {"source": "a calculated one from the Alexandria database", "space_group": "F-43m", "cell": {"a": 7.255}, "sites": [["Y", "4a", 0, 0, 0], ["Ru", "4c", 0.25, 0.25, 0.25], ["Zn", "16e", 0.6235, 0.6235, 0.6235]]}}, "notes_on_the_results": {"notes": ["The relaxed crystal is itself among the listed phases, one from Alexandria.", "The magnetic order is undecided, since the lowest states are too close to rank with confidence. DFT often gives a metal weak moments that the real one lacks, so this one's may not be real."]}, "run_times": {"relaxation_and_ground_state": ["The learned potential PET-MAD, first guess at the structure, which DFT may not use (6 atoms): 15 s on 4 vCPUs (Intel Xeon).", "r²SCAN single point, 12 runs: from 3 s (6 atoms, 7×7×7 k-mesh, light settings) to 21 s (6 atoms, 1,024 k-points, spin-polarised) on 4 vCPUs, summing to 1.7 min.", "r²SCAN relaxation (6 atoms, 432 k-points, 5 steps): 8 s on 4 vCPUs (AMD EPYC).", "r²SCAN single point (12 atoms, 256 k-points, spin-polarised, light settings): 43 s on 4 vCPUs (AMD EPYC).", "r²SCAN single point (24 atoms, 128 k-points, spin-polarised, light settings): 2.5 min on 16 vCPUs (Intel Xeon).", "r²SCAN single point with band energies (6 atoms, 1,024 k-points, bands at 96 k-points, spin-polarised): 26 s on 4 vCPUs (Intel Xeon).", "Together these used 54 vCPU-minutes."]}}